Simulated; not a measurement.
{"formula": "BaMg2V2O8", "space_group": "R-3", "property": "band gap", "method": {"name": "HSE06, without phonons or spin–orbit coupling, but for the values that name the coupling", "program": "dft"}, "notes": ["HSE06's band edges were sought on its k-mesh, at points where the ground state's bands lie at or near their edges, and where its own levels pointed to a narrower gap. So a place that symmetry doesn't fix is usually taken from those bands, and is only rough.", "Coordinates of k are in the reciprocal axes of the conventional cell."], "caution": "The crystal's structure or ground state is in some doubt; see the notes after the results.", "values": {"band_gap_eV": 5.33, "gap_type": "indirect", "valence_top_at": "near k = (0.11, −0.06, 1.39)", "conduction_bottom_at": "near k = (0.58, −0.25, 0.55)", "least_direct_gap_eV": 5.41, "least_direct_gap_at": "near k = (0.62, −0.29, 0.9)", "band_gap_with_spin_orbit_eV": 5.32}, "structure": {"cell": {"a": 5.075, "c": 22.386}, "sites": [["Ba", "3a", 0, 0, 0], ["Mg", "6c", 0, 0, 0.1715], ["V", "6c", 0, 0, 0.4242], ["O", "6c", 0, 0, 0.3501], ["O", "18f", -0.0002, 0.3483, 0.7806]], "relaxed_in": "r²SCAN", "starting_structure": "a calculated one from the Open Quantum Materials Database"}, "ground_state": {"method": "r²SCAN", "program": "dft", "energy_above_hull_meV_per_atom": 6, "band_gap_eV": 4.07, "magnetic_order": "none"}, "notes_on_the_results": {"notes": ["The gap with spin–orbit coupling is HSE06's, less the 0.01 eV that the coupling takes from the gap in r²SCAN on this structure.", "The remaining notes are on the crystal's structure and ground state.", "The crystal lies 6 meV per atom above another structure of this formula, a measured one (COD 2002354) in space group I4_1/acd."], "on_the_method": {"known_error": "In our tests on 35 oxides of early transition metals to which it gave over 4 eV, HSE06's gap was always wider than the measured one, mostly an edge of absorption, by 1.0 eV on average."}}, "run_times": {"this_property": ["HSE06 single point with band energies (13 atoms, 32 k-points, bands at 3 k-points): 14 s on 16 vCPUs (AMD EPYC).", "r²SCAN+SOC single point with band energies (13 atoms, 64 k-points, with a search for the band edges over many further k-points): 10 s on 16 vCPUs (AMD EPYC).", "Together these used 6.4 vCPU-minutes.", "Of these, the runs added for a study of the band edges with spin–orbit coupling (methods run: r²SCAN+SOC) used 2.7 vCPU-minutes.", "A calculation may also rest on runs that weren't added for it."]}}